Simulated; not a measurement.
{"formula": "BeTe", "space_group": "F-43m", "property": "the electronic permittivity and Born charges in a chosen functional, on the same structure", "method": {"name": "the electrons' response, starting from the crystal as relaxed in r²SCAN", "program": "our DFT code", "settings": {"functional": "pbesol"}, "run_in": "PBEsol", "as_run": ["Our DFT code calculated the response to a field by perturbation theory in PBEsol, on the structure from r²SCAN."], "by_quantity": ["birefringence: PBEsol, on the structure from r²SCAN, of the electrons alone, at long wavelengths; in size", "electronic permittivity: PBEsol, on the structure from r²SCAN", "refractive index: PBEsol, on the structure from r²SCAN, of the electrons alone, at long wavelengths"], "in_general": "Perturbation theory in the chosen functional, with no U, gives the electrons' response to a uniform field, with local fields and exchange and correlation. The structure and magnetic order stay the ground state's, so a difference between functionals is the electrons' alone. Against about 20 crystals' measurements, the mean permittivity in PBEsol was typically 10% high, in r²SCAN 4% high and in HSE06 2% off, more at narrow gaps. Our DFT code, or in a repeat VASP, gives the permittivity and the Born charges, and our own scripts impose the crystal's symmetry and the charges' sum rule, and take square roots for the indices."}, "notes": ["Our DFT code calculated the response to a field by perturbation theory in PBEsol, on the structure from r²SCAN."], "values": {"electronic_permittivity_in_PBEsol": 7.48, "refractive_index_in_PBEsol": 2.736, "birefringence_in_PBEsol": 0}, "structure": {"cell": {"a": 5.658}, "sites": [["Be", "4a", 0, 0, 0], ["Te", "4c", 0.25, 0.25, 0.25]], "relaxed_in": "r²SCAN", "starting_structure": "a calculated one from the Materials Project"}, "notes_on_the_results": {"notes": ["Electronic permittivity ε∞, with the ions held: 7.48. Well below the gap and above the vibrations, the mean gives a refractive index of 2.736.", "Born charges in e, as means over directions: Be +1.37, Te −1.37."]}, "run_times": {"this_calculation": ["Our DFT code, PBEsol single point (2 atoms, 6×6×6 k-mesh): 1 s on 4 vCPUs (Intel Xeon).", "Our DFT code, PBEsol DFPT permittivity and Born charges with their ground state (2 atoms, 6×6×6 k-mesh, 6×6×6 k-mesh for the field's response in a reduced basis): 9 s on 4 vCPUs (Intel Xeon).", "Together these used 40 vCPU-seconds."]}}